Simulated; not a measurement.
{"formula": "SrPbBr2F2", "space_group": "P4mm", "property": "effective masses", "method": {"name": "r²SCAN without spin–orbit coupling or phonons, as the bare bands' conductivity masses, averaged over each edge's carriers at 300 K", "program": "The DFT code and BoltzTraP2 26.3.1", "known_error": "Without spin–orbit coupling, masses in compounds of Tl, Pb, Bi, Po or At can be far off, and in our tests on two lead chalcogenides were about four times the measured ones or more."}, "notes": ["A carrier's mass is the harmonic mean over directions.", "The distance to the next band is the least at one k-point, among the states within 0.1 eV of the edge.", "Spin–orbit coupling on its heavy atoms can change the masses markedly.", "Coordinates of k are in the reciprocal axes of the conventional cell.", "The remaining notes are on the crystal's structure and ground state.", "Without spin–orbit coupling, the gap in r²SCAN of a halide of Tl or Pb is typically about 10% too narrow.", "With spin–orbit coupling a gap in r²SCAN is usually too narrow, so it needn't be nearer the real one than the gap without."], "caution": "Some of these results are doubtful; see the notes after them.", "structure": {"cell": {"a": 4.204, "c": 7.543}, "sites": [["Sr", "1a", 0, 0, 0], ["Pb", "1b", 0.5, 0.5, 0.373], ["Br", "1a", 0, 0, 0.5296], ["Br", "1b", 0.5, 0.5, 0.8322], ["F", "2c", 0.5, 0, 0.1784]], "relaxed_in": "r²SCAN", "starting_structure": "a calculated one from the Open Quantum Materials Database"}, "values": {"electron_mass_mₑ": 0.44, "electron_masses_by_direction_mₑ": {"in the ab plane": 0.53, "along c": 0.32}, "electron_density_of_states_mass_mₑ": 0.44, "effective_density_of_conduction_states_at_300_K_per_cm3": 7.3e+18, "conduction_bottom_at": "Z", "distance_to_the_next_conduction_band_eV": 2.46, "hole_mass_mₑ": 2.5, "hole_masses_by_direction_mₑ": {"in the ab plane": 2.2, "along c": 3.4}, "hole_density_of_states_mass_mₑ": 6.6, "effective_density_of_valence_states_at_300_K_per_cm3": 4.3e+20, "valence_top_at": "near k = (0.12, 0, 0.5)", "distance_to_the_next_valence_band_eV": 0.24}, "ground_state": {"method": "r²SCAN", "program": "dft", "energy_above_hull_meV_per_atom": 30, "magnetic_order": "none"}, "notes_on_the_results": {"notes": ["HSE06 puts the valence top at X, so the holes' masses may differ from these."]}, "run_times": {"this_property": ["r²SCAN single point with band energies, 5 runs (6 atoms, 64 k-points): from 7 s (bands at 1 k-point) to 26 s (bands at 217 k-points) on 4 vCPUs (Intel Xeon), summing to 79 s.", "r²SCAN single point with band energies, 2 runs (6 atoms, 64 k-points, bands at 320 k-points): 8 to 11 s each on 16 vCPUs (Intel Xeon).", "BoltzTraP2, band interpolation and Boltzmann transport (6 atoms, 4 bands, 533 irreducible k-points): 18 s on 4 vCPUs (Intel Xeon).", "Together these used 12 vCPU-minutes."]}}